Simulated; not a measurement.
{"formula": "Tl3PbBr5", "space_group": "P4_1", "property": "relaxed structure and formation energy", "method": {"name": "r²SCAN+rVV10", "program": "dft"}, "notes": ["A learned potential took the relaxation's first steps, and DFT finished it. No distortion of lower symmetry was looked for, except any that an order of spins or orbitals brings, so the crystal may be unstable against one.", "The values with spin–orbit coupling rest on a further run, with no atom moved. All the others leave it out. In our tests on four compounds of Pb, formation energies lay 0.12 eV per atom below measured enthalpies on average without the coupling, and 0.03 below with it.", "The hull is built from a list of measured and predicted phases of these elements, in the same method. Most of those were relaxed by a learned potential and then loosely by DFT, which in a few left the potential's cell as it was.", "Without spin–orbit coupling, which lowers free atoms of Tl, Pb, Bi and Po, the cohesive energy is too high.", "A label such as Tl1 counts that element's sites, in the structure's order.", "The formation energy is relative to hcp Tl, fcc Pb and solid Br₂.", "A real form can lie above another if it is made at high pressure or temperature. DFT can also misrank two forms, as r²SCAN puts rutile above anatase, and hcp Co above bcc.", "Without spin–orbit coupling, the gap in r²SCAN+rVV10 of a halide of Tl or Pb is typically about 10% too narrow.", "With spin–orbit coupling a gap in r²SCAN+rVV10 is usually too narrow, so it needn't be nearer the real one than the gap without."], "caution": "Some of these results are doubtful; see the notes after them.", "structure": {"cell": {"a": 8.702, "c": 15.297}, "sites": [["Tl", "4a", -0.0037, 0.1846, 0], ["Tl", "4a", 0.1216, 0.3127, 0.5833], ["Tl", "4a", 0.1805, 0.3611, 0.2652], ["Pb", "4a", 0.3025, 0.4941, 0.8457], ["Br", "4a", 0.011, 0.3336, 0.7996], ["Br", "4a", 0.0238, 0.8225, 0.9032], ["Br", "4a", 0.1738, 0.6519, 0.6725], ["Br", "4a", 0.1917, 0.4906, 0.0521], ["Br", "4a", 0.3607, 0.5139, 0.4547]], "relaxed_in": "r²SCAN+rVV10", "before_relaxation": {"source": "a calculated one from the Materials Project", "space_group": "P4_1", "cell": {"a": 8.834, "c": 15.501}, "sites": [["Tl", "4a", 0.0016, 0.1874, 0], ["Tl", "4a", 0.1191, 0.3148, 0.5799], ["Tl", "4a", 0.1748, 0.3614, 0.2649], ["Pb", "4a", 0.3049, 0.4872, 0.8437], ["Br", "4a", 0.0163, 0.3299, 0.798], ["Br", "4a", 0.0261, 0.8257, 0.9034], ["Br", "4a", 0.1744, 0.6491, 0.6719], ["Br", "4a", 0.1987, 0.4929, 0.0507], ["Br", "4a", 0.3598, 0.5164, 0.4534]]}}, "values": {"formation_energy_eV_per_atom": -0.993, "energy_above_hull_meV_per_atom": 7, "cohesive_energy_eV_per_atom": 2.95, "band_gap_eV": 3.09, "gap_is_direct": true, "least_direct_gap_eV": 3.09, "density_g_per_cm3": 7.0, "volume_Å3_per_atom": 32.17, "magnetic_order": "none", "formation_energy_with_spin_orbit_eV_per_atom": -0.905, "band_gap_with_spin_orbit_eV": 2.49, "least_direct_gap_with_spin_orbit_eV": 2.49, "dimensions_of_bonding": 3, "is_polar": true, "nearest_neighbours_Å": {"Pb–Br": 2.92, "Tl–Br": 3.15}, "neighbours": {"Tl1": "7 Br at 3.15 to 3.49 Å and 1 Tl at 3.75 Å [1 more Br at 4.12 Å]", "Tl2": "7 Br at 3.25 to 3.70 Å and 1 Tl at 3.75 Å [1 more Br at 4.06 Å]", "Tl3": "7 Br at 3.18 to 3.55 Å [1 more Br at 3.89 Å]", "Pb": "7 Br at 2.92 to 3.37 Å [1 more Br at 3.85 Å]", "Br1": "1 Pb at 2.98 Å and 5 Tl at 3.18 to 3.45 Å", "Br2": "5 Tl at 3.15 to 3.49 Å", "Br3 and Br4": "2 Pb at 3.05 to 3.30 Å and 4 Tl at 3.25 to 3.45 Å", "Br5": "2 Pb at 2.92 and 3.37 Å and 3 Tl (1 at 3.36, 1 at 3.55 and 1 at 3.70 Å)"}, "shortest_distances_of_other_pairs_Å": {"Tl–Pb": 3.87}, "lowest_mixture_of_other_formulas": [{"formula": "TlBr", "space_group": "Pm-3m", "share_of_atoms": 0.556, "formation_energy_eV_per_atom": -0.954, "structure_is_from": "the Materials Project"}, {"formula": "TlPb2Br5", "space_group": "P2_1/c", "share_of_atoms": 0.444, "formation_energy_eV_per_atom": -1.051, "structure_is_from": "the Materials Project"}], "energy_above_that_mixture_meV_per_atom": 4}, "measured": ["Measured on Tl3PbBr5 (orthorhombic, P212121): density 6.8 g/cm³.", "Measured: volume 34.10 Å³/atom (diffraction)."], "notes_on_the_results": {"notes": ["Through its 7 Br, Tl1 shares faces with 4 Tl and 1 Pb, edges with 3 Tl and 2 Pb, and corners with 7 Tl and 1 Pb. Through its 7 Br, Tl2 shares faces with 1 Tl and 2 Pb, edges with 6 Tl, and corners with 7 Tl and 4 Pb. Through its 7 Br, Tl3 shares faces with 3 Tl, edges with 3 Tl and 3 Pb, and corners with 8 Tl and 3 Pb. Through its 7 Br, Pb shares faces with 3 Tl and 2 Pb, edges with 5 Tl, and corners with 8 Tl.", "The crystal lies 7 meV per atom above another structure of this formula, a measured one (COD 1527625) in space group P2_12_12_1. That structure has a formation energy of −1.000 eV per atom and 32.3 Å³ per atom, and is listed with 36 atoms in its primitive cell. On its own mesh of k-points, that structure's gap is 3.3 eV in r²SCAN+rVV10.", "The relaxed crystal is itself among the listed phases, one from the Materials Project, and the Materials Project or the COD lists a sample in its space group.", "No moments survive from a start with parallel spins.", "The band gap is direct, at a point near k = (0.4, 0.4, 0). Here k is in the reciprocal axes of the conventional cell.", "Its band edges weren't searched for again with spin–orbit coupling, so its gap with that may be too wide."], "on_the_method": {"known_error": "On compounds with a large volume per atom in our tests, it missed measured formation enthalpies by 0.06 eV per atom and volumes by 1.7% on average. Its competing phases and elements may have used any of our builds. Put on one zero, their energies agreed within 0.13 meV per atom in nine of ten, but about one magnetic run in fifty ended in another state."}}, "run_times": {"relaxation_and_ground_state": ["The learned potential PET-MAD, first guess at the structure, which DFT may not use (36 atoms): 28 s on 4 vCPUs (AMD EPYC).", "r²SCAN+rVV10 single point (36 atoms, 8 k-points, spin-polarised): 12 s on 16 vCPUs (AMD EPYC).", "r²SCAN+rVV10 single point (36 atoms, 8 k-points): 36 s on 4 vCPUs (Intel Xeon).", "r²SCAN+rVV10 relaxation, 2 runs (36 atoms): 15 s (36 k-points, 2 steps) and 41 s (8 k-points, 7 steps) on 16 vCPUs.", "r²SCAN+rVV10 single point with band energies, 2 runs (36 atoms, 8 k-points): 29 s (bands at 26 k-points) and 63 s (bands at 53 k-points) on 16 vCPUs (AMD EPYC).", "r²SCAN+rVV10+SOC single point with band energies (36 atoms, 8 k-points, bands at 13 k-points): 1.7 min on 16 vCPUs (Intel Xeon).", "Together these used 74 vCPU-minutes."]}}